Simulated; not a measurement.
{"series": "Cu through sheets with a divacancy", "what_changes": "the sheet", "about": "These values are gathered from the members' own records, and the series may have further members that aren't given here. A pair of members is compared in the methods that have both. The methods disagree on it if two put it in opposite orders, each by more than any stated margin, and it's otherwise too close to tell if one is within that margin. Signs are counted likewise. A percentage is null where the mean size is within the margin. Agreement between methods doesn't show that they're right.", "quantities": [{"quantity": "the barrier for one neutral atom to pass through, from where it lands on the upper face (0 where it falls into the opening; a low one can hide a deep trap, as it leaves out the energy to get away), in eV", "methods_and_checks": ["Plane-wave PAW DFT in our DFT code, on a neutral, free-standing sheet. r²SCAN+rVV10 (in TaS₂ and NbS₂, rev-vdW-DF2) relaxed the minima and paths, which the learned potential PET-MAD-S 1.6 proposed, and the other functionals are single points at its structures. The barriers are unchecked, as we found no measured one for a metal's passage through a known opening. Against related measurements, mostly on supported sheets or bulk crystals, r²SCAN+rVV10 missed two of our marks. Taking a top under the free atom's energy plus 0.3 eV as passable, it gave 4 of 5 reported outcomes (3 of them inferred with DFT's help), but not the only one that was blocked, Au at bilayer silica. For K on graphene it gave a binding 46% (0.46 eV) stronger, and a height just over 7% lower, than those on graphite, against marks of 25% and 7%. It met our marks on 6 bond lengths in graphene's holes (1.2% off on average; 4 are EXAFS fits of N-doped carbon powders) and on adatoms' sites and magnetism (5 of 6 right, but not Co's site). The search can miss a lower path or minimum. A second one, with other random starts and twice the effort, moved 5 of 58 random cases' barriers by over 0.1 eV: one down by 0.4 eV (53%), and four up by 8 to 14%. Another learned potential led DFT to a barrier over 0.1 eV lower in 2 of 27 (by 4 to 5%), and to such a deeper minimum in 1 of 28 (by 7% of its binding). Cells about twice as large moved 10 barriers by 0.05 eV on average (1.5% of their mean, but 45% of the smallest), and their binding energies by up to 7%, though the cases that depend most on the k-mesh weren't among them. In 4 cases VASP, on the same structures, differed by up to 0.02 eV in the barrier (at most 8%) and up to 0.13 eV in the binding energy (29% of that one)."], "members": [{"member": "graphene", "note": "From above the atom relaxes as far as it does from below, so no barrier was found on the way in. What holds it back is the depth of its minimum. In r²SCAN+rVV10 the opening holds the atom 5.2 eV more tightly than the perfect sheet does, so getting away costs more than passing.", "r²SCAN+rVV10": 0.0}, {"member": "monolayer h-BN", "note": "From above the atom relaxes as far as it does from below, so no barrier was found on the way in. What holds it back is the depth of its minimum. In r²SCAN+rVV10 the opening holds the atom 6.2 eV more tightly than the perfect sheet does, so getting away costs more than passing.", "r²SCAN+rVV10": 0.0}]}, {"quantity": "the atom's binding energy in the deepest minimum that was found at the opening with the sheet's atoms in their places, from the free atom (positive where it binds), in eV", "methods_and_checks": ["Plane-wave PAW DFT in our DFT code, on a neutral, free-standing sheet. r²SCAN+rVV10 (in TaS₂ and NbS₂, rev-vdW-DF2) relaxed the minima and paths, which the learned potential PET-MAD-S 1.6 proposed, and the other functionals are single points at its structures. The barriers are unchecked, as we found no measured one for a metal's passage through a known opening. Against related measurements, mostly on supported sheets or bulk crystals, r²SCAN+rVV10 missed two of our marks. Taking a top under the free atom's energy plus 0.3 eV as passable, it gave 4 of 5 reported outcomes (3 of them inferred with DFT's help), but not the only one that was blocked, Au at bilayer silica. For K on graphene it gave a binding 46% (0.46 eV) stronger, and a height just over 7% lower, than those on graphite, against marks of 25% and 7%. It met our marks on 6 bond lengths in graphene's holes (1.2% off on average; 4 are EXAFS fits of N-doped carbon powders) and on adatoms' sites and magnetism (5 of 6 right, but not Co's site). The search can miss a lower path or minimum. A second one, with other random starts and twice the effort, moved 5 of 58 random cases' barriers by over 0.1 eV: one down by 0.4 eV (53%), and four up by 8 to 14%. Another learned potential led DFT to a barrier over 0.1 eV lower in 2 of 27 (by 4 to 5%), and to such a deeper minimum in 1 of 28 (by 7% of its binding). Cells about twice as large moved 10 barriers by 0.05 eV on average (1.5% of their mean, but 45% of the smallest), and their binding energies by up to 7%, though the cases that depend most on the k-mesh weren't among them. In 4 cases VASP, on the same structures, differed by up to 0.02 eV in the barrier (at most 8%) and up to 0.13 eV in the binding energy (29% of that one)."], "members": [{"member": "graphene", "r²SCAN+rVV10": 5.8, "HSE06+rVV10": 5.09, "rev-vdW-DF2": 4.73, "RPBE": 3.81}, {"member": "monolayer h-BN", "r²SCAN+rVV10": 6.8, "HSE06+rVV10": 6.26, "rev-vdW-DF2": 6.14, "RPBE": 5.35}], "agreement": {"margin": 0.1, "all methods": {"on_each_member's_sign": {"agree": 2, "disagree": 0}, "on_each_pair's_order": {"agree": 1, "disagree": 0}}, "HSE06+rVV10 against r²SCAN+rVV10": {"on_each_member's_sign": {"agree": 2, "disagree": 0}, "on_each_pair's_order": {"agree": 1, "disagree": 0}, "mean_difference": -0.625, "mean_absolute_difference_as_percent_of_the_mean_size": 9.9, "mean_absolute_difference_in_changes_between_members_as_percent_of_their_mean_size": 17.0}, "rev-vdW-DF2 against r²SCAN+rVV10": {"on_each_member's_sign": {"agree": 2, "disagree": 0}, "on_each_pair's_order": {"agree": 1, "disagree": 0}, "mean_difference": -0.865, "mean_absolute_difference_as_percent_of_the_mean_size": 13.7, "mean_absolute_difference_in_changes_between_members_as_percent_of_their_mean_size": 41.0}, "RPBE against r²SCAN+rVV10": {"on_each_member's_sign": {"agree": 2, "disagree": 0}, "on_each_pair's_order": {"agree": 1, "disagree": 0}, "mean_difference": -1.72, "mean_absolute_difference_as_percent_of_the_mean_size": 27.3, "mean_absolute_difference_in_changes_between_members_as_percent_of_their_mean_size": 54.0}}}]}